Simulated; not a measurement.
{"formula": "NaI", "space_group": "Fm-3m", "property": "the optical frequencies, with the atoms that move in each", "method": {"name": "lattice dynamics at Γ, starting from the crystal as relaxed in vdW-DF3-opt2", "program": "VASP 6.6.1", "run_in": "vdW-DF3-opt2", "as_run": ["VASP calculated the vibrations at Γ from displacements in vdW-DF3-opt2, for the relaxed crystal."], "in_general": "The harmonic frequencies at the zone centre of the primitive cell are calculated in the ground state's own method and magnetic order, for a metal or an insulator. They leave out the longitudinal shift, anharmonicity and the rest of the zone, so they can't show that a crystal is stable. Against 15 or more crystals' measurements, r²SCAN's and HSE06's highest frequency was typically 2 or 3% off, more if soft. Our DFT code gives the force constants, or VASP the forces on displaced atoms, from which our own scripts take them. The scripts impose the crystal's symmetry and the acoustic sum rule, and find the modes."}, "notes": ["VASP calculated the vibrations at Γ from displacements in vdW-DF3-opt2, for the relaxed crystal."], "values": {"lowest_optical_vibration_at_Γ_in_cm⁻¹": 122, "highest_vibration_at_Γ_without_the_longitudinal_shift_in_cm⁻¹": 122}, "structure": {"cell": {"a": 6.411}, "sites": [["Na", "4a", 0, 0, 0], ["I", "4b", 0.5, 0.5, 0.5]], "relaxed_in": "vdW-DF3-opt2", "starting_structure": "a measured one from the Crystallography Open Database"}, "notes_on_the_results": {"notes": ["Optical vibrations at Γ in cm⁻¹: 122 (×3). Its kinetic energy is 85% Na and 15% I. In a polar crystal these are the transverse frequencies.", "Each element's frequency in cm⁻¹, if one of its atoms moved in every primitive cell, all in step, with the other atoms held, as a root mean square over sites and directions: Na 112 and I 48. The root mean square of all the frequencies at Γ, with the three acoustic ones as zero, is 86 cm⁻¹."]}, "run_times": {"this_calculation": ["VASP, vdW-DF3-opt2 forces in one displaced cell for Γ phonons, 2 runs (2 atoms, 5×5×5 k-mesh): 21 to 26 s each on 16 vCPUs (AMD EPYC)."]}}